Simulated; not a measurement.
{"formula": "YPd5As", "space_group": "P4/mmm", "property": "optical response and colour of a metal", "method": {"name": "r²SCAN", "program": "dft", "known_error": "In our tests on 21 metals, its reflectance near 633 nm missed the measured one by 4 percentage points in the median, but by 19 to 28 in copper, TiN and AuAl₂, and in an earlier test by 38 in VN."}, "notes": ["The spectrum is that of independent particles, without local fields or spin–orbit coupling. The free electrons' damping isn't calculated, but taken as 0.1 eV. The transitions between bands are smeared by 0.1 eV, and their lifetimes, which would smooth peaks and dips, are left out.", "A reflectance is a flat surface's at normal incidence, and the colour is that of its mirror reflection in daylight. They and ε are means over polarisations. The film is free-standing and has that mean ε, and the sunlight is AM1.5G. The sphere is far smaller than the wavelength, and a value for a range is a mean over photon energy.", "The lowest plasmon is taken as the first energy at which ε₁ rises through zero with an ε₂ under 2, or under 5 if that zero is sharp."], "values": {"unscreened_plasma_energy_of_free_electrons_eV": 3.21, "least_unscreened_plasma_energy_over_polarisations_eV": 3.13, "polarisation_of_plasmon_and_onset": "none, as they are those of the mean ε", "lowest_plasmon_eV": null, "interband_onset_eV": null, "reflectance_percent": {"450 nm": 50, "550 nm": 62, "633 nm": 61, "650 nm": 60}, "permittivity_at_633_nm": {"ε1": -1.1, "ε2": 30}, "interband_ε2": {"0.5 eV": 16, "0.75 eV": 17, "1 eV": 21, "1.25 eV": 31, "1.5 eV": 38, "2 eV": 29, "3 eV": 12, "5 eV": 9.0}, "plasmonic_quality_−ε1/ε2_at_633_nm": 0.04, "colour_CIELAB": {"L*": 82, "a*": -3, "b*": 10, "C*": 11}, "sunlight_absorbed_by_an_opaque_piece_percent": 44, "daylight_through_a_10_nm_film_percent": 20, "width_of_hyperbolic_range_eV": 0.0, "absorption_of_a_small_sphere_in_water_um2_per_um3": {"400 to 700 nm": 17, "700 to 1350 nm": 3.0}, "mean_interband_ε2_from_800_to_2500_nm": 25}, "structure": {"cell": {"a": 4.08, "c": 7.109}, "sites": [["Y", "1a", 0, 0, 0], ["Pd", "1c", 0.5, 0.5, 0], ["Pd", "4i", 0, 0.5, 0.2924], ["As", "1d", 0.5, 0.5, 0.5]], "relaxed_in": "r²SCAN", "starting_structure": "a calculated one from the Alexandria database"}, "ground_state": {"method": "r²SCAN", "program": "dft", "energy_above_hull_meV_per_atom": 0, "magnetic_order": "none"}, "notes_on_the_results": {"notes": ["The free electrons' plasma energy is 3.21 eV (3.1 across c and 3.4 along c). The mean ε₁ first rises through zero at 0.53 eV, but with an ε₂ of 23 that is too damped to count as a plasmon. The mean ε has no plasmon up to 24 eV.", "Up to 8 eV, the mean ε₂ of the transitions between bands has a local peak of 38 at 1.5 eV. It is already over 1 at 0.3 eV, the lowest energy that is looked at, so no onset is given.", "At 633 nm, by axis, ε is −5.3 + 32i across c and 7.2 + 26i along c. Depending on the polarisation, it reflects 64% across c and 55% along c, a contrast of 9 points.", "The absorption of a small sphere of it in water has no strong, clear peak between 0.5 and 5 eV, but rises to 57 μm² per μm³ by 5 eV. The sphere's plasmon needs ε₁ near −3.5 and a small ε₂.", "From 3.00 eV to 4.62 eV, ε₁ is negative for one polarisation and positive for another, and that is the widest of several such stretches. But to count as hyperbolic it has to be larger in size than ε₂ in both, and no such range is 0.05 eV wide. Within that stretch it comes nearest at 4.11 eV, where ε is 3.0 + 9.4i across c and −3.1 + 9.7i along c."]}, "run_times": {"this_property": ["r²SCAN single point with independent-particle optics (7 atoms, 486 k-points, 125 bands, k·p interpolation between the k-points): 95 s on 4 vCPUs (AMD EPYC)."]}}